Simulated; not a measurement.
{"formula": "Ni2ZnGa4", "space_group": "R-3m", "property": "electric field gradients and quadrupole couplings", "method": {"name": "r²SCAN", "program": "our DFT code", "known_error": "In our tests on 74 crystals, 83 quadrupole couplings of various elements lay typically 10% from the measured ones, and within 25% four times in five, though small ones can be far off."}, "notes": ["The gradients are for atoms at rest. Vzz is the tensor's principal value of largest size. A coupling is the size of eQVzz/h, for the isotope's tabulated quadrupole moment Q (Stone, IAEA, INDC(NDS)-0833, 2021). A site's number counts its element's sites in the structure's order.", "The gradient at Ni is less sure than the known error says. In our repeats of gradients over 0.3 × 10²¹ V/m² that passed our other checks, our DFT code's and VASP's sizes differed by over a quarter at 17 of 48 sites of Ni and 12 of 44 of Ir, against 4% of all others."], "caution": "Some of these results are doubtful; see the notes after them.", "values": {"sites": {"Ni": {"Vzz_1e21_V_per_m2": -1.54, "asymmetry": 0.0, "isotope": "61Ni", "quadrupole_coupling_size_MHz": 6.02, "highest_NQR_line_MHz": 3.01}, "Zn": {"Vzz_1e21_V_per_m2": -11.2, "asymmetry": 0.0, "isotope": "67Zn", "quadrupole_coupling_size_MHz": 33.1, "highest_NQR_line_MHz": 9.92}, "Ga1": {"Vzz_1e21_V_per_m2": -1.39, "asymmetry": 0.0, "Vzz_axis": "along c (towards a neighbouring Ni)", "isotope": "69Ga", "quadrupole_coupling_size_MHz": 5.77, "highest_NQR_line_MHz": 2.88}, "Ga2": {"Vzz_1e21_V_per_m2": 7.92, "asymmetry": 0.0, "Vzz_axis": "along c", "isotope": "69Ga", "quadrupole_coupling_size_MHz": 32.7, "highest_NQR_line_MHz": 16.4}}}, "structure": {"cell": {"a": 3.9, "c": 24.751}, "sites": [["Ni", "6c", 0, 0, 0.0971], ["Zn", "3a", 0, 0, 0], ["Ga", "6c", 0, 0, 0.1966], ["Ga", "6c", 0, 0, 0.3984]], "relaxed_in": "r²SCAN", "starting_structure": "a calculated one from the Alexandria database"}, "ground_state": {"method": "r²SCAN", "program": "our DFT code", "energy_above_hull_meV_per_atom": 93, "magnetic_order": "none"}, "notes_on_the_results": {"notes": ["By Löwdin's projections, Ga1's p orbital along the axis of Vzz holds 0.75 electrons, and the two across it 0.71 each on average; Ga2's p orbital along the axis of Vzz holds 0.71 electrons, and the two across it 0.81 each on average. These counts move charge from anions to cations, so they compare only between sites with like neighbours, and to about 0.03 electron. In our tests an imbalance of under 0.2 electron followed the gradient poorly.", "At Ni and Zn, a coarser mesh of k-points may change the gradient by up to a quarter, or by 0.04 × 10²¹ V/m² where it is small."]}, "run_times": {"this_property": ["Our DFT code, r²SCAN single point with electric field gradients (7 atoms, 4,624 k-points): 20 s on 16 vCPUs (AMD EPYC).", "Our DFT code, r²SCAN single point with electric field gradients (7 atoms, 2,048 k-points): 30 s on 4 vCPUs (AMD EPYC).", "Our DFT code, r²SCAN single point (7 atoms, 800 k-points): 21 s on 4 vCPUs (AMD EPYC).", "Together these used 8.7 vCPU-minutes."]}}